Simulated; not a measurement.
{"formula": "LiAg2IBr6", "space_group": "P1", "property": "relaxed structure and formation energy", "method": {"name": "r²SCAN+rVV10", "program": "dft"}, "notes": ["The values with spin–orbit coupling rest on a further run, with no atom moved. All the others leave it out.", "The hull is built from a list of measured and predicted phases of these elements, in the same method. Most of those were relaxed by a learned potential and then loosely by DFT, which in a few left the potential's cell as it was.", "In our tests the cohesive energies of 22 transition metals missed by 0.4 eV per atom on average, and a compound carries its elements' errors in proportion.", "A label such as Ag1 counts that element's sites, in the structure's order.", "The formation energy is relative to bcc Li, fcc Ag, solid I₂ and solid Br₂.", "Our list of phases has no other structure of this formula, so none was compared."], "caution": "Some of these results are doubtful; see the notes after them.", "structure": {"cell": {"a": 7.582, "b": 7.162, "c": 6.578, "alpha": 93.26, "beta": 65.14, "gamma": 66.78}, "sites": [["Li", "1a", 0, 0, 0], ["Ag", "1a", 0.4192, 0.3843, 0.8397], ["Ag", "1a", 0.4053, 0.9368, 0.3038], ["I", "1a", 0.9909, 0.507, 0.5078], ["Br", "1a", 0.1859, 0.2301, 0.745], ["Br", "1a", 0.1911, 0.7218, 0.5732], ["Br", "1a", 0.3772, 0.7672, -0.0454], ["Br", "1a", 0.6077, 0.1512, 0.0647], ["Br", "1a", 0.8026, 0.7606, 0.2958], ["Br", "1a", 0.8329, 0.2433, 0.4406]], "relaxed_in": "r²SCAN+rVV10", "before_relaxation": {"source": "a calculated one from the Alexandria database", "space_group": "P1", "cell": {"a": 7.242, "b": 7.354, "c": 7.74, "alpha": 86.96, "beta": 65.83, "gamma": 68.01}, "sites": [["Li", "1a", 0, 0, 0], ["Ag", "1a", 0.3992, 0.3901, 0.9748], ["Ag", "1a", 0.4222, 0.878, 0.3289], ["I", "1a", 0.9444, 0.5458, 0.6454], ["Br", "1a", 0.1541, 0.2719, 0.8617], ["Br", "1a", 0.1591, 0.7807, 0.6667], ["Br", "1a", 0.31, 0.7655, 0.0788], ["Br", "1a", 0.5818, 0.1532, 0.1888], ["Br", "1a", 0.7317, 0.8089, 0.4671], ["Br", "1a", 0.767, 0.2996, 0.6139]]}}, "values": {"formation_energy_eV_per_atom": -0.483, "energy_above_hull_meV_per_atom": 66, "cohesive_energy_eV_per_atom": 2.31, "band_gap_eV": 0.84, "gap_is_direct": false, "least_direct_gap_eV": 0.87, "density_g_per_cm3": 4.79, "volume_Å3_per_atom": 28.71, "magnetic_order": "none", "formation_energy_with_spin_orbit_eV_per_atom": -0.482, "band_gap_with_spin_orbit_eV": 0.78, "least_direct_gap_with_spin_orbit_eV": 0.79, "dimensions_of_bonding": 3, "is_polar": true, "nearest_neighbours_Å": {"Li–Br": 2.55, "Ag–Br": 2.66, "I–Br": 2.68}, "neighbours": {"Li": "6 Br at 2.55 to 2.99 Å [LiBr₆ octahedron, uneven bonds, angles 75 to 107°]", "Ag1": "5 Br (4 at 2.66 to 2.83 and 1 at 3.41 Å) [1 more Br at 3.93 Å]", "Ag2": "5 Br at 2.66 to 2.85 Å", "I": "4 Br (2 at 2.68, 1 at 2.71 and 1 at 2.92 Å) [IBr₄ square, angles 85 to 97°]", "Br1": "2 Ag at 2.67 and 2.85 Å, 1 Li at 2.77 Å and 1 I at 2.92 Å", "Br2": "1 I at 2.68 Å, 1 Li at 2.76 Å and 2 Ag at 2.83 and 3.41 Å", "Br3 and Br4": "1 Li at 2.55 to 2.56 Å and 2 Ag at 2.66 to 2.70 Å", "Br5 and Br6": "1 I at 2.68 to 2.71 Å, 1 Ag at 2.74 to 2.83 Å and 1 Li at 2.76 to 2.99 Å"}, "lowest_mixture_of_other_formulas": [{"formula": "Ag3Br4", "space_group": "C2/m", "share_of_atoms": 0.467, "formation_energy_eV_per_atom": -0.397, "structure_is_by_analogy": true}, {"formula": "IBr3", "space_group": "P-1", "share_of_atoms": 0.267, "formation_energy_eV_per_atom": -0.043, "structure_is_by_analogy": true}, {"formula": "LiBr", "space_group": "Fm-3m", "share_of_atoms": 0.2, "formation_energy_eV_per_atom": -1.736, "structure_is_from": "the Materials Project"}, {"formula": "IBr", "space_group": "Cmcm", "share_of_atoms": 0.067, "formation_energy_eV_per_atom": -0.07, "structure_is_from": "the Materials Project"}], "energy_above_that_mixture_meV_per_atom": 66}, "notes_on_the_results": {"notes": ["DFT reaches this structure both by itself and after a learned potential has taken the relaxation's first steps. No distortion of lower symmetry was looked for, except any that an order of spins or orbitals brings, so the crystal may be unstable against one.", "The crystal's relaxation moved far from the starting structure.", "Through its 6 Br, Li shares edges with 3 Ag, and corners with 4 Ag and 4 I. Through its 5 Br, Ag1 shares edges with 1 Li and 1 I, and corners with 3 Li, 4 Ag (Ag–Br–Ag 115 to 129°) and 1 I. Through its 5 Br, Ag2 shares edges with 2 Li, and corners with 1 Li, 4 Ag (Ag–Br–Ag 115 to 129°) and 3 I. Through its 4 Br, I shares an edge with 1 Ag, and corners with 4 Li and 4 Ag.", "No lower state came from starting with parallel or opposed spins.", "The band gap is indirect, from the zone-boundary point k = (0.5, 0, 0) to a point near k = (0.47, 0.3, 0.41). The least direct gap lies at a point near k = (0.44, 0.09, 0.17). Here k is in the reciprocal axes of the conventional cell.", "At its size, the gap in r²SCAN+rVV10 is typically 20 to 40% too narrow, by our tests, and can be under half the real one."], "on_the_method": {"known_error": "On compounds with a large volume per atom in our tests, it missed measured formation enthalpies by 0.06 eV per atom and volumes by 1.7% on average. Its competing phases and elements may have used any of our builds. Put on one zero, their energies agreed within 0.13 meV per atom in nine of ten, but about one magnetic run in fifty ended in another state."}}, "run_times": {"relaxation_and_ground_state": ["The learned potential PET-MAD, first guess at the structure, which DFT may not use (10 atoms): 18 s on 4 vCPUs (Intel Xeon).", "r²SCAN+rVV10 single point, 6 runs (10 atoms): from 8 s (48 k-points, spin-polarised, light settings) to 26 s (192 k-points) on 16 vCPUs, summing to 94 s.", "r²SCAN+rVV10 single point, 2 runs (10 atoms, 48 k-points): 17 s (light settings) and 25 s on 4 vCPUs (Intel Xeon).", "r²SCAN+rVV10 relaxation, 4 runs (10 atoms): from 11 s (72 k-points, 2 steps) to 28 s (3×3×3 k-mesh, 14 steps) on 16 vCPUs (Intel Xeon), summing to 75 s.", "r²SCAN+rVV10 single point with band energies, 3 runs (10 atoms, 100 k-points): from 16 s (bands at 45 k-points) to 28 s (bands at 279 k-points) on 16 vCPUs (Intel Xeon), summing to 64 s.", "r²SCAN+rVV10+SOC single point with band energies (10 atoms, 48 k-points, bands at 16 k-points): 36 s on 16 vCPUs (Intel Xeon).", "Together these used 76 vCPU-minutes."]}}